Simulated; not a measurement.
{"formula": "YSc2MgAu4", "space_group": "R-3m", "property": "plasma frequency and Fermi velocity", "method": {"name": "r²SCAN", "program": "The DFT code and BoltzTraP2 26.3.1", "known_error": "In our tests on 28 metals, its plasma frequencies missed the measured ones by 13% in the median and were mostly too high, most of all in the magnets Fe and FeSn, at 1.7 and 2.6 times the measured."}, "notes": ["BoltzTraP2 interpolated the bands from 144 irreducible k-points. The sums over the Fermi surface are at 300 K, without spin–orbit coupling. The plasma frequency is Drude's, unscreened. All electrons are taken to have one mean free path λ, which isn't calculated. Correlations that make electrons heavier are left out."], "structure": {"cell": {"a": 4.743, "c": 24.624}, "sites": [["Y", "3a", 0, 0, 0], ["Sc", "6c", 0, 0, 0.2431], ["Mg", "3b", 0, 0, 0.5], ["Au", "6c", 0, 0, 0.1236], ["Au", "6c", 0, 0, 0.3881]], "relaxed_in": "r²SCAN", "starting_structure": "a calculated one from the Alexandria database"}, "values": {"plasma_frequency_eV": 3.73, "rms_fermi_velocity_1e5_m_per_s": 5.01, "resistivity_times_mean_free_path_1e-16_ohm_m2": 19.1, "lowest_plasma_frequency_eV": 3.6, "highest_plasma_frequency_eV": 3.98, "resistivity_times_mean_free_path_along_best_axis_1e-16_ohm_m2": 17.1, "resistivity_times_mean_free_path_along_worst_axis_1e-16_ohm_m2": 20.4}, "ground_state": {"method": "r²SCAN", "program": "dft", "energy_above_hull_meV_per_atom": 31, "magnetic_order": "none"}, "notes_on_the_results": {"notes": ["The plasma frequency is 3.60 eV in the ab plane and 3.98 along c, with a root mean square of 3.73. On their own k-mesh, these sums have 0.43 states per eV and atom at the Fermi level.", "The resistivity times λ is 20.4 × 10⁻¹⁶ Ω m² in the ab plane and 17.1 along c, with a harmonic mean of 19.1."]}, "run_times": {"this_property": ["r²SCAN single point with band energies (8 atoms, 338 k-points, bands at 58 k-points): 12 s on 4 vCPUs (AMD EPYC).", "r²SCAN single point with band energies, 2 runs (8 atoms, 338 k-points): 9 s (bands at 144 k-points) and 16 s (bands at 320 k-points) on 16 vCPUs (AMD EPYC).", "BoltzTraP2, band interpolation and Boltzmann transport, 2 runs (8 atoms, 5 bands): 4 s (58 irreducible k-points) and 5 s (144 irreducible k-points) on 4 vCPUs (AMD EPYC).", "Together these used 8.1 vCPU-minutes."]}}